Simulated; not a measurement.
{"material": "amorphous Ge₃₂As₁₃Se₅₅", "nominal_atomic_percent": {"As": 13.0, "Ge": 32.0, "Se": 55.0}, "how_its_cells_were_made": "A learned potential (a NEP) cooled 6 melts of about 100 atoms (starting temperature 1200 K) at 0.7 K/ps, under 0.3 GPa, and another, PET-MAD, annealed them. VASP, in r²SCAN+rVV10 without spin, then relaxed each glass's atoms and volume at 0 K. The melts were cooled under a load, which was chosen to bring six trial glasses near their measured densities. So fast a quench leaves more disorder than a real glass has, and the composition may really crystallise or unmix.", "cell": "Number 5 of 6. One cell's values scatter about the glass's.", "atoms_in_the_cell": {"As": 12, "Ge": 32, "Se": 54}, "structure": {"method": "A learned potential's quench, last relaxed in r²SCAN+rVV10 by our DFT code.", "cubic_cell_side_angstrom": 13.927, "positions_angstrom": {"As": [[0.38, 12.09, 8.96], [0.56, 6.1, 3.82], [4.99, 5.8, 4.89], [10.52, 1.26, 3.76], [0.84, 2.49, 2.93], [13.09, 6.82, 5.74], [12.87, 13.7, 7.76], [13.14, 4.01, 4.03], [5.31, 5.42, 2.37], [3.64, 3.77, 1.4], [4.99, 7.23, 10.94], [5.42, 11.26, 11.72]], "Ge": [[2.24, 8.58, 4.86], [4.15, 10.97, 3.09], [13.77, 3.31, 12.74], [13.4, 11.28, 3.26], [7.57, 13.13, 8.65], [0.48, 0.93, 6.26], [7.31, 2.52, 10.11], [10.55, 0.77, 1.28], [5.74, 7.57, 0.9], [10.28, 3.13, 12.08], [5.18, 12.32, 6.14], [12.69, 1.8, 9.2], [1.49, 0.68, 11.4], [2.58, 5.04, 4.9], [2.46, 10.34, 1.42], [12.92, 9.29, 5.76], [8.74, 7.36, 6.32], [10.34, 7.97, 0.8], [8.86, 5.93, 3.47], [10.21, 11.85, 13.89], [3.93, 9.3, 11.91], [8.69, 13.15, 5.38], [4.79, 12.46, 13.83], [0.87, 6.78, 7.44], [6.55, 4.41, 7.72], [1.13, 7.47, 11.48], [8.7, 10.19, 10.86], [3.33, 4.05, 12.79], [10.53, 6.92, 11.91], [13.78, 3.3, 6.28], [12.29, 9.33, 9.7], [2.68, 12.97, 8.6]], "Se": [[2.71, 0.83, 7.02], [5.69, 3.63, 5.62], [11.48, 9.95, 7.5], [10.97, 1.25, 10.79], [1.2, 5.15, 13.56], [7.17, 11.27, 5.32], [3.35, 8.4, 0.25], [10.49, 11.58, 11.52], [2.44, 12.31, 0.14], [5.23, 3.51, 9.53], [1.96, 9.78, 10.81], [7.48, 4.45, 2.13], [2.97, 6.2, 10.29], [7.19, 9.91, 12.68], [8.75, 6.74, 13.41], [13.52, 7.02, 9.44], [10.77, 12.81, 4.25], [12.16, 8.11, 13.18], [6.0, 11.4, 1.69], [8.53, 3.14, 8.17], [3.6, 13.9, 10.61], [11.39, 4.93, 10.96], [13.85, 12.85, 11.17], [0.1, 0.41, 3.93], [0.34, 9.48, 1.8], [8.63, 13.55, 0.46], [5.96, 0.33, 7.26], [10.93, 3.0, 0.47], [9.49, 5.05, 5.55], [9.81, 8.16, 9.96], [7.75, 7.9, 3.96], [11.54, 9.75, 3.96], [2.82, 7.99, 7.19], [1.8, 4.52, 7.22], [9.49, 10.11, 1.45], [2.73, 2.69, 4.41], [5.3, 5.9, 12.97], [0.82, 2.65, 10.13], [11.96, 3.55, 7.74], [12.19, 13.04, 0.55], [5.37, 0.87, 13.62], [4.01, 11.13, 7.86], [4.64, 1.63, 1.84], [7.39, 0.21, 10.77], [3.67, 12.91, 4.39], [10.98, 6.4, 2.45], [6.71, 6.72, 7.74], [9.59, 13.53, 7.55], [8.14, 1.22, 4.21], [0.91, 10.71, 5.52], [4.63, 9.19, 4.54], [1.48, 1.53, 13.57], [7.95, 3.46, 12.2], [7.54, 10.71, 8.85]]}}, "density": {"method": "The volume that VASP's r²SCAN+rVV10 gave after the learned potential's quench.", "known_error": "It was about 4% under the measured density in 32 chalcogenide glasses and films.", "g_per_cm3": 4.6}, "thermal_conductivity": {"method": "Calculated by the harmonic theory of Allen and Feldman, in r²SCAN+rVV10 without spin, by our plane-wave PAW DFT code. That relaxed the cell's atoms again at its volume, to 0.003 eV/Å, and found its force constants by perturbation theory, at 300 eV and Γ. They were interpolated to 4×4×4 wavevectors, with the long-ranged forces of the Born charges. A mode's diffusivity sums its couplings to the others by the heat flux, and we gave that sum's delta function a Gaussian's standard deviation of 0.43 meV, which is four spacings of the lower half of the modes. The modes have Bose–Einstein statistics, and the structure is frozen at every temperature. Anharmonicity, the long free paths of sound waves, any electrons' heat and a film's interfaces are left out.", "known_error": "It usually reads low, and it failed its check on changes. For about 35 chalcogenide glasses and films at room temperature, it gave a median of about 0.75 of the measured value, and 0.6 to 1.15 for eight in ten. Most bulk selenides read about 0.7, as did Ge₂Sb₂Te₅, the best-measured film, while one laboratory's films and two Te-rich glasses mostly read high. It followed the changes among bulk Ge–Ga–Se glasses, but among like tellurides it did worse than assuming none. Other temperatures are unchecked, and many such glasses soften or crystallise below 600 K.", "at_300_k_w_per_m_k": 0.16, "along_x_y_and_z_at_300_k_w_per_m_k": [0.141, 0.158, 0.181], "by_temperature_w_per_m_k": {"100 K": 0.141, "150 K": 0.152, "200 K": 0.156, "250 K": 0.159, "300 K": 0.16, "400 K": 0.161, "500 K": 0.162, "600 K": 0.162}}, "dielectric_response": {"method": "Perturbation theory in r²SCAN+rVV10 by our DFT code, on one shifted k-point, with the ions' part from the harmonic modes at Γ. One soft mode can dominate that part in a cell.", "known_error": "These weren't checked against measurements, and defect levels in a quenched cell's gap can inflate them. In 99 chalcogenide cells the electronic constant was a median 6% above that of a method in VASP, and the static one 9%.", "electronic_dielectric_constant": 8.44, "static_dielectric_constant": 11.7, "mean_born_charges_e": {"As": 0.34, "Ge": 2.21, "Se": -1.38}}, "run_times": ["r²SCAN+rVV10 relaxation, perturbation theory with a field and Allen–Feldman sums in our DFT code (98 atoms): 1,057 s on 16 vCPUs (AMD EPYC)."]}